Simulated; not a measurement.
{"formula": "BiCuOSe", "space_group": "P4/nmm", "property": "relaxed structure and ground state", "method": {"name": "r²SCAN", "program": "dft", "spin_orbit_shift_from": {"band gap": "r²SCAN+SOC", "formation energy": "r²SCAN+SOC"}, "in_general": "The crystal is relaxed with density functional theory in a plane-wave PAW code, using r²SCAN, a meta-GGA functional, with spin. DFT starts from a learned potential's guess (PET-MAD or PET-OMat) where that lies near the starting structure, and from the starting structure too where the guess goes far. A few collinear magnetic orders are tried wherever a moment survives, and the relaxation keeps the starting symmetry unless such an order lowers it. All this is at 0 K, for perfectly ordered crystals, without zero-point energy, spin–orbit coupling, a Hubbard U or long-range dispersion forces."}, "values": {"volume_Å3_per_atom": 17.32, "density_g_per_cm3": 8.81, "formation_energy_eV_per_atom": -0.723, "cohesive_energy_eV_per_atom": 3.61, "band_gap_eV": 0.56, "least_direct_gap_eV": 0.63, "formation_energy_with_spin_orbit_eV_per_atom": -0.616, "band_gap_with_spin_orbit_eV": 0.21, "magnetic_order": "none"}, "structure": {"origin_choice": 2, "cell": {"a": 3.916, "c": 9.035}, "sites": [["Bi", "2c", 0.25, 0.25, 0.3612], ["Cu", "2a", 0.75, 0.25, 0], ["O", "2b", 0.75, 0.25, 0.5], ["Se", "2c", 0.25, 0.25, 0.8276]], "relaxed_in": "r²SCAN", "starting_structure": "a calculated one from the Materials Project", "before_relaxation": {"space_group": "P4/nmm", "origin_choice": 2, "cell": {"a": 3.95, "c": 9.068}, "sites": [["Bi", "2c", 0.25, 0.25, 0.3602], ["Cu", "2a", 0.75, 0.25, 0], ["O", "2b", 0.75, 0.25, 0.5], ["Se", "2c", 0.25, 0.25, 0.8272]]}}, "notes_on_the_results": {"notes": ["Relaxed BiCuOSe: space group P4/nmm, 8 atoms in the primitive cell, 17.32 Å³ per atom, 8.81 g/cm³", "Neighbours: Bi has 4 O at 2.33 Å and 4 Se at 3.25 Å. Cu has 4 Se at 2.50 Å and 4 Cu at 2.77 Å [CuSe₄ tetrahedron, angles 103 to 113°]. O has 4 Bi at 2.33 Å. Se has 4 Cu at 2.50 Å and 4 Bi at 3.25 Å. The shortest Bi–Bi distance is 3.74 Å and Bi–Cu 3.81 Å.", "The strongest bonds, judged by their lengths, form layers, but the longer bonds between those, of which the shortest is Bi–Se at 3.25 Å, add up to enough for the network to count as three-dimensional.", "Formation energy: −0.723 eV per atom, from rhombohedral Bi (space group R-3m), fcc Cu (space group Fm-3m), O₂ molecules and trigonal Se (space group P3_121).", "Magnetism: no moments survive from a start with parallel spins.", "Band gap (r²SCAN): 0.56 eV, indirect, from a point near k = (0.19, 0.17, 0.01) to Z. The least direct gap is 0.63 eV, at Z. Here k is in the reciprocal axes of the conventional cell.", "Band gap in r²SCAN, with spin–orbit coupling: 0.21 eV, against 0.56 eV without it. With it the gap is direct, or nearly so. The gaps alone don't show whether the coupling has inverted the bands.", "In r²SCAN the coupling raises the formation energy by 0.107 eV per atom, to −0.616."]}, "run_times": {"this_calculation": ["r²SCAN single point, 3 runs (8 atoms): from 7 s (100 k-points) to 9 s (256 k-points) on 4 vCPUs (AMD EPYC), summing to 24 s.", "r²SCAN relaxation, 2 runs (8 atoms): 8 s (128 k-points, 6 steps) and 16 s (256 k-points, 5 steps) on 4 vCPUs (AMD EPYC).", "r²SCAN single point with band energies, 3 runs (8 atoms, 192 k-points): from 7 s (bands at 35 k-points) to 10 s (bands at 15 k-points) on 4 vCPUs (AMD EPYC), summing to 26 s.", "r²SCAN+SOC single point with band energies (8 atoms, 100 k-points, bands at 11 k-points): 19 s on 4 vCPUs (AMD EPYC).", "r²SCAN+SOC single point with band energies (8 atoms, 100 k-points, with a search for the band edges over many further k-points): 10 s on 16 vCPUs (Intel Xeon).", "Together these used 8.9 vCPU-minutes."]}}